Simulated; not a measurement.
{"formula": "PbZrO3", "space_group": "Imma", "property": "electronic permittivity and Born charges", "method": {"name": "HSE06 perturbation theory, with the ions held, on the structure from r²SCAN", "program": "dft", "known_error": "In our tests of HSE06 on 19 crystals without moments, the electronic permittivity was typically 2% from the measured one, and at worst 35% too low."}, "notes": ["The indices and the reflectance, at normal incidence, hold well below the gap and above the vibrations, and the polarisability is by Clausius and Mossotti's relation. A single permittivity is a mean over directions, and the single index and the reflectance follow from the mean electronic permittivity. The principal indices are listed lowest first, and the birefringence is their spread.", "Tensors have x along a and y in the plane of a and b, and a Born tensor is that of the atom at its site's listed position, with a row for each direction of the field. An element's sites are numbered in the structure's order.", "The values leave out spin–orbit coupling.", "The remaining notes are on the crystal's structure and ground state.", "The gap in r²SCAN is typically 20 to 30% too narrow, by our tests.", "With spin–orbit coupling a gap in r²SCAN is usually too narrow, so it needn't be nearer the real one than the gap without."], "caution": "Some of these results are doubtful; see the notes after them.", "structure": {"cell": {"a": 5.857, "b": 8.196, "c": 5.897}, "sites": [["Pb", "4e", 0, 0.25, 0.481], ["Zr", "4a", 0, 0, 0], ["O", "4e", 0, 0.25, 0.9249], ["O", "8g", 0.25, 0.0455, 0.25]], "relaxed_in": "r²SCAN", "starting_structure": "a calculated one from the Open Quantum Materials Database"}, "values": {"electronic_permittivity": 5.53, "refractive_index": 2.35, "principal_refractive_indices": [2.342, 2.354, 2.359], "birefringence": 0.017, "reflectance_below_the_gap": 0.163, "electronic_polarisability_Å3_per_formula_unit": 10.2, "electronic_permittivity_tensor": [[5.49, 0, 0], [0, 5.54, 0], [0, 0, 5.57]], "born_charges_e": [{"site": "Pb", "mean": 3.57, "tensor": [[3.66, 0, 0], [0, 3.23, 0], [0, 0, 3.81]]}, {"site": "Zr", "mean": 5.83, "tensor": [[5.55, 0, 0], [0, 6.17, 0.42], [0, 0.28, 5.75]]}, {"site": "O1", "mean": -3.13, "tensor": [[-2.17, 0, 0], [0, -4.55, 0], [0, 0, -2.69]]}, {"site": "O2", "mean": -3.13, "tensor": [[-3.52, 0, -0.84], [0, -2.43, 0], [-0.92, 0, -3.44]]}]}, "measured": ["Measured on PbZrO3 (Pbam): electronic permittivity 4.8.", "Measured on PbZrO3 (Pbam): refractive index 2.16 (at 589 nm, least principal value).", "Measured on PbZrO3 (Pbam): refractive index 2.18 (at 589 nm, middle principal value).", "Measured on PbZrO3 (Pbam): refractive index 2.2 (at 589 nm, greatest principal value)."], "ground_state": {"method": "r²SCAN", "program": "dft", "energy_above_hull_meV_per_atom": 47, "magnetic_order": "none"}, "notes_on_the_results": {"notes": ["The structure's stability wasn't tested in HSE06. In r²SCAN a vibration at Γ is imaginary, at 67i cm⁻¹.", "The remaining notes are on the crystal's structure and ground state.", "Another structure of this formula, a measured one (COD 2003071) in space group Pbam, lies 13 meV per atom below the crystal."]}, "run_times": {"this_property": ["HSE06 single point (10 atoms, 3×3×3 k-mesh): 9 s on 16 vCPUs (AMD EPYC).", "HSE06 DFPT permittivity and Born charges with their ground state (10 atoms, 3×3×3 k-mesh, 4×4×4 k-mesh for the field's response in a reduced basis, 8×8×8 k-mesh for the sum of the electric susceptibility, 2×2×2 k-mesh for the exact exchange in that response): 14 min on 16 vCPUs (AMD EPYC).", "Together these used 3.9 vCPU-hours."]}}